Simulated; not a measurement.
{"material": "amorphous Co₇₄Zr₁₁Al₁₀Si₅", "nominal_atomic_percent": {"Al": 10.0, "Co": 74.0, "Si": 5.0, "Zr": 11.0}, "how_its_cells_were_made": "The learned potential PET-OMat-S 1.0 cooled 4 melts of about 100 atoms (starting temperature 2000 to 2200 K) at 22 to 24 K/ps, with its pressure corrected to DFT's, to 45% of their starting temperature, and then to 300 K in a few ps. VASP, in r²SCAN at one k-point, with collinear spin from a ferromagnetic start, then relaxed each glass's atoms and volume at 0 K. So fast a quench leaves more disorder than a real glass has, and the composition may really crystallise or unmix.", "cell": "Number 1 of 4. One cell's values scatter about the glass's.", "atoms_in_the_cell": {"Al": 10, "Co": 74, "Si": 5, "Zr": 11}, "structure": {"method": "A learned potential's quench, relaxed in r²SCAN by VASP.", "cubic_cell_side_angstrom": 10.745, "positions_angstrom": {"Al": [[5.04, 7.22, 0.59], [8.84, 7.36, 1.7], [0.27, 0.09, 6.88], [4.0, 6.34, 3.47], [10.26, 4.57, 9.06], [1.61, 3.24, 4.49], [1.29, 9.7, 9.02], [8.04, 0.95, 3.31], [5.7, 0.79, 10.07], [4.28, 9.02, 2.89]], "Co": [[5.06, 10.68, 6.74], [10.13, 8.77, 10.55], [1.62, 2.21, 6.79], [0.71, 9.25, 4.52], [7.68, 7.74, 6.97], [7.42, 9.88, 5.04], [10.1, 2.52, 5.86], [7.12, 8.74, 0.59], [2.01, 5.6, 4.97], [0.44, 4.5, 6.68], [1.95, 6.16, 7.53], [0.74, 0.1, 0.65], [0.8, 7.48, 9.22], [7.19, 0.81, 1.11], [9.58, 6.42, 10.25], [0.26, 6.78, 5.67], [8.35, 3.3, 7.32], [0.68, 6.7, 1.05], [9.61, 1.65, 1.3], [9.92, 6.79, 7.75], [0.95, 8.49, 6.98], [7.96, 5.37, 8.4], [3.87, 1.81, 5.65], [1.25, 2.17, 2.22], [10.01, 2.53, 3.48], [7.89, 10.31, 9.62], [7.18, 1.43, 5.73], [10.51, 2.4, 8.2], [6.58, 1.45, 7.95], [8.89, 0.92, 7.53], [8.1, 3.28, 4.64], [9.0, 10.15, 1.26], [9.49, 8.68, 5.77], [3.39, 8.56, 7.39], [6.06, 3.85, 9.09], [10.4, 4.7, 4.29], [4.93, 9.68, 0.64], [3.65, 7.16, 9.25], [7.79, 3.19, 1.91], [10.09, 0.43, 9.6], [1.36, 0.87, 4.76], [3.51, 3.52, 2.14], [5.07, 0.75, 2.09], [3.15, 5.94, 1.18], [3.21, 9.99, 4.95], [9.12, 9.25, 3.44], [7.98, 5.23, 3.1], [1.78, 4.02, 0.61], [1.83, 3.74, 8.84], [2.17, 10.35, 2.64], [3.59, 10.35, 9.25], [6.73, 9.58, 2.76], [1.64, 5.12, 2.77], [6.34, 7.26, 2.61], [8.0, 7.76, 9.3], [10.43, 6.91, 3.47], [9.55, 0.33, 5.06], [2.03, 7.68, 3.11], [4.0, 5.0, 8.49], [6.1, 5.61, 4.52], [10.64, 0.27, 2.94], [4.13, 6.09, 6.22], [2.67, 0.03, 7.06], [2.9, 4.06, 6.59], [1.66, 1.23, 8.98], [5.52, 5.05, 2.04], [5.88, 6.35, 7.86], [5.37, 0.17, 4.36], [7.91, 7.49, 4.29], [5.74, 2.85, 0.68], [0.38, 2.46, 10.53], [3.94, 4.14, 4.47], [9.59, 9.17, 8.18], [0.25, 8.88, 2.07]], "Si": [[7.4, 10.01, 7.31], [3.29, 1.48, 3.44], [1.97, 5.77, 9.96], [2.56, 7.77, 5.41], [4.22, 4.33, 10.71]], "Zr": [[5.47, 8.18, 5.52], [5.64, 8.8, 8.9], [5.82, 2.82, 3.54], [4.0, 2.21, 8.33], [3.09, 1.39, 0.51], [8.19, 2.43, 9.9], [2.47, 8.56, 0.55], [8.56, 5.55, 5.85], [7.22, 5.43, 0.18], [10.07, 4.49, 1.49], [5.83, 3.86, 6.49]]}}, "density": {"method": "The volume that VASP's r²SCAN gave after the learned potential's quench.", "known_error": "Against 31 measured amorphous metals it was 3% high on average, and its root-mean-square error in a change was 9%.", "g_per_cm3": 7.73}}